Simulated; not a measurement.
{"formula": "Rb2AgCmBr6", "space_group": "Fm-3m", "property": "relaxed structure and formation energy", "method": {"name": "r²SCAN+rVV10", "program": "dft", "known_error": "On compounds of Pa to Cm in our tests, with or without rVV10, it missed over 50 measured formation enthalpies by 0.07 to 0.08 eV per atom and 147 volumes by 2.2% on average."}, "notes": ["DFT took every step of the relaxation. No distortion of lower symmetry was looked for, except any that an order of spins or orbitals brings, so the crystal may be unstable against one.", "The values with spin–orbit coupling rest on a further run, with no atom moved and the spins started along c. All the others leave it out. With Pa to Cm we haven't tested the coupling's effect on the formation energy against measurement, and it can differ much between functionals and between programs.", "The hull is built from a list of measured and predicted phases of these elements, in the same method. Most of those were relaxed by a learned potential and then loosely by DFT, which in a few left the potential's cell as it was.", "In our tests the cohesive energies of 22 transition metals missed by 0.4 eV per atom on average, and a compound carries its elements' errors in proportion.", "In our tests the cohesive energies of Th to Cm missed by up to 1 eV per atom.", "The density takes Cm's mass number as 247.", "Our list of phases has no other structure of this formula, so none was compared.", "Nearly all the compounds of Cm from which the hull is built are copies of like elements' compounds, so a missing competing phase is likelier than usual.", "Curium has no stable isotope, so this crystal is radioactive.", "Its gap is called direct or indirect in the zone of the magnetic cell, which is twice as large as the crystal's primitive cell and folds its bands.", "The gap of a halide in r²SCAN+rVV10 is typically 25 to 35% too narrow, by our tests.", "With spin–orbit coupling a gap in r²SCAN+rVV10 is usually too narrow, so it needn't be nearer the real one than the gap without.", "r²SCAN+rVV10 can choose the wrong magnetic order, or give one to a crystal that really has none."], "caution": "Some of these results are doubtful; see the notes after them.", "values": {"formation_energy_eV_per_atom": -1.695, "energy_above_hull_meV_per_atom": 60, "cohesive_energy_eV_per_atom": 3.48, "band_gap_eV": 2.85, "gap_is_direct": true, "least_direct_gap_eV": 2.85, "density_g_per_cm3": 4.74, "volume_Å3_per_atom": 35.2, "magnetic_order": "antiferromagnetic", "kind_of_order_is_decided_in_this_method": false, "net_moment_μB_per_formula_unit": 0.0, "formation_energy_with_spin_orbit_eV_per_atom": -1.684, "band_gap_with_spin_orbit_eV": 2.63, "dimensions_of_bonding": 3, "is_polar": false, "nearest_neighbours_Å": {"Ag–Br": 2.79, "Cm–Br": 2.82, "Rb–Br": 3.96}, "neighbours": {"Rb": "12 Br at 3.96 Å [RbBr₁₂ cuboctahedron]", "Ag": "6 Br at 2.79 Å [AgBr₆ octahedron]", "Cm": "6 Br at 2.82 Å [CmBr₆ octahedron]", "Br": "1 Ag at 2.79 Å, 1 Cm at 2.82 Å and 4 Rb at 3.96 Å"}}, "structure": {"cell": {"a": 11.208}, "sites": [["Rb", "8c", 0.25, 0.25, 0.25], ["Ag", "4a", 0, 0, 0], ["Cm", "4b", 0.5, 0.5, 0.5], ["Br", "24e", 0.2486, 0, 0]], "relaxed_in": "r²SCAN+rVV10", "before_relaxation": {"source": "a guess, made by putting other elements into another crystal's structure, with its cell estimated from like compounds, by learned potentials and a fit to DFT's volumes", "space_group": "Fm-3m", "cell": {"a": 11.375}, "sites": [["Rb", "8c", 0.25, 0.25, 0.25], ["Ag", "4a", 0, 0, 0], ["Cm", "4b", 0.5, 0.5, 0.5], ["Br", "24e", 0.2495, 0, 0]]}}, "notes_on_the_results": {"notes": ["Through its 6 Br, Ag shares corners with 6 Cm. Through its 6 Br, Cm shares corners with 6 Ag. That count leaves out Rb.", "The formation energy is relative to bcc Rb, fcc Ag, antiferromagnetic distorted double hcp Cm and solid Br₂.", "The relaxed crystal is itself among the listed phases, one built by analogy with a form of Rb₂AgNdBr₆.", "The magnetic order is undecided, since the lowest states are too close to rank with confidence. The spins lie 7.9 Å or more apart and hardly couple, so they would be paramagnetic at all but the lowest temperatures.", "The lowest mixture of other formulas isn't listed, since one of its compounds is held out so that predictions can be checked on it. It counts in the hull as any other does."]}, "run_times": {"relaxation_and_ground_state": ["r²SCAN+rVV10 single point, 5 runs (spin-polarised): from 27 s (10 atoms, 16 k-points, light settings) to 66 s (10 atoms, 3×3×3 k-mesh) on 4 vCPUs (Intel Xeon), summing to 3.8 min.", "r²SCAN+rVV10 relaxation (10 atoms, 3×3×3 k-mesh, spin-polarised, 8 steps): 4.2 min on 4 vCPUs (Intel Xeon).", "r²SCAN+rVV10 relaxation, 3 runs (spin-polarised, 2 steps): from 41 s (10 atoms, 5×5×5 k-mesh) to 62 s (20 atoms, 64 k-points) on 16 vCPUs (Intel Xeon), summing to 2.4 min.", "r²SCAN+rVV10 single point with band energies, 3 runs (20 atoms, spin-polarised): from 30 s (8 k-points, bands at 10 k-points) to 64 s (64 k-points, bands at 26 k-points) on 16 vCPUs (Intel Xeon), summing to 2.5 min.", "r²SCAN+rVV10+SOC single point with band energies, 2 runs (20 atoms, 8 k-points): 96 s (bands at 10 k-points) and 23 min (with a search for the band edges over many further k-points) on 16 vCPUs.", "Together these used 8.3 vCPU-hours."]}}